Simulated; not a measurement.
{"formula": "FeSb2O4", "space_group": "P4_2/mbc", "property": "the electronic and static permittivities, Born charges and optical vibrations at Γ", "method": {"name": "the dielectric response, starting from the crystal as relaxed in r²SCAN+D4", "program": "our DFT code", "run_in": "r²SCAN+U+rVV10, with HSE06's ε∞", "as_run": ["In r²SCAN+D4 the gap is under 0.3 eV, so the crystal was relaxed again in r²SCAN+U+rVV10, with a U of 2.5 eV on Fe. Its cell is then 0.9% larger, and its gap on the k-mesh is 1.43 eV."], "in_general": "Perturbation theory gives the electronic permittivity and, except in most magnets, the Born charges. Where it can't take the ground state's functional, another stands in. Harmonic vibrations give the ions' part. Against measurements, r²SCAN's electronic permittivity was typically 5% off (HSE06's 2%), at worst 31% high or 66% low, and the top frequency 3%. Across 120 crystals, r²SCAN's static permittivity was typically 4% off below 20, and 21% above. Our DFT code gives the electrons' response and force constants. A repeat uses VASP. Our own scripts take slopes where runs give only forces or Berry phases, impose symmetry and sum rules, find the modes, and apply Gonze and Lee's formulas."}, "caution": "Some of these results are doubtful; see the notes after them.", "structure": {"cell": {"a": 8.601, "c": 5.858}, "sites": [["Fe", "4d", 0, 0.5, 0.25], ["Sb", "8h", 0.1644, 0.1741, 0], ["O", "8g", 0.1777, 0.6777, 0.25], ["O", "8h", 0.14, 0.3995, 0]], "relaxed_in": "r²SCAN+D4", "starting_structure": "a measured one from the Crystallography Open Database"}, "values": {"electronic_permittivity": "4.44 (in HSE06, on the structure from r²SCAN+U+rVV10)", "static_permittivity": null, "refractive_index": "2.107 (in HSE06, on the structure from r²SCAN+U+rVV10)", "birefringence": "0.059 (in HSE06, on the structure from r²SCAN+U+rVV10)", "lowest_optical_vibration_at_Γ_in_cm⁻¹": "-65 (in r²SCAN+U+rVV10)", "highest_vibration_at_Γ_without_the_longitudinal_shift_in_cm⁻¹": "736 (in r²SCAN+U+rVV10)", "highest_vibration_at_Γ_with_the_longitudinal_shift_in_cm⁻¹": 736}, "notes_on_the_results": {"notes": ["In r²SCAN+D4 the gap is under 0.3 eV, so the crystal was relaxed again in r²SCAN+U+rVV10, with a U of 2.5 eV on Fe. Its cell is then 0.9% larger, and its gap on the k-mesh is 1.43 eV.", "Our DFT code calculated the vibrations at Γ and the Born charges in r²SCAN+U+rVV10, from the forces and the Berry phases with atoms moved, for the relaxed crystal, in its magnetic order. Perturbation theory here doesn't take that functional with spin, so the electronic permittivity is HSE06's, on the same structure. In our tests HSE06's electronic permittivity was 5% below the measured one in MnO, and 7 to 25% below PBEsol+U's in four oxides.", "Electronic permittivity ε∞, with the ions held: 4.35 in the plane of a and b and 4.60 along c, with a mean of 4.44. Well below the gap and above the vibrations, the mean gives a refractive index of 2.107, and the birefringence is 0.059, with the higher index for a field along c.", "Born charges in e, as means over directions: Fe +2.38 (principal values +2.17, +2.36 and +2.62), Sb +3.11 (principal values +2.26, +3.51 and +3.57), O1 −2.15 (principal values −3.53, −1.91 and −1.00), O2 −2.16 (principal values −3.25, −1.81 and −1.41).", "The static permittivity is too unsure to count as a result. A vibration at Γ is imaginary, at 65i cm⁻¹, so in r²SCAN+U+rVV10 the crystal would distort, unless zero-point motion or heat holds it. The ions' response holds only at a minimum. Moving the atoms along the vibration at 65i cm⁻¹ would lower the space group to C2/c or P2_1/c, or further, depending on how its components are combined. As calculated, the static permittivity would be 9.00 in the plane of a and b and 12.4 along c, with a mean of 10.1.", "Optical vibrations at Γ, without the longitudinal shift, run from 65i to 736 cm⁻¹, and number 81. The lowest one's kinetic energy is 95% O, and the highest one's 93% O. With the field that a long polar wave brings, the polar vibrations reach 718 cm⁻¹ at most, so the highest frequency is still the 736 of one that isn't polar.", "By site, the lowest vibration's kinetic energy is 50% O2 and 44% O1.", "For comparison, the crystal was relaxed again and calculated wholly in PBEsol, with a U of 3.5 eV on Fe, without dispersion forces. Its volume there is 0.3% larger. That gives a mean electronic permittivity of 5.26 and no firm static one, with the lowest vibration at 59i cm⁻¹."], "on_the_method": {"caveats": ["The static permittivity is too unsure to count as a result. A vibration at Γ is imaginary, at 65i cm⁻¹, so in r²SCAN+U+rVV10 the crystal would distort, unless zero-point motion or heat holds it.", "Our DFT code calculated the vibrations at Γ and the Born charges in r²SCAN+U+rVV10, from the forces and the Berry phases with atoms moved, for the relaxed crystal, in its magnetic order. Perturbation theory here doesn't take that functional with spin, so the electronic permittivity is HSE06's, on the same structure. In our tests HSE06's electronic permittivity was 5% below the measured one in MnO, and 7 to 25% below PBEsol+U's in four oxides."]}}, "run_times": {"this_calculation": ["Our DFT code, r²SCAN+U+rVV10 single point, 2 runs (28 atoms, 24 k-points, spin-polarised): 26 to 27 s each on 4 vCPUs (AMD EPYC).", "Our DFT code, r²SCAN+U+rVV10 single point (28 atoms, 90 k-points, spin-polarised): 25 s on 16 vCPUs (AMD EPYC).", "Our DFT code, r²SCAN+U+rVV10 search for the lowest filling of the orbitals (28 atoms, 8 k-points, spin-polarised, light settings): 6.9 min on 4 vCPUs (AMD EPYC).", "Our DFT code, r²SCAN+U+rVV10 relaxation (28 atoms, 24 k-points, spin-polarised, 6 steps): 28 s on 16 vCPUs (AMD EPYC).", "Our DFT code, r²SCAN+U+rVV10 single point with band energies, 2 runs (28 atoms, 90 k-points, spin-polarised): 22 s (bands at 5 k-points) and 43 s (bands at 58 k-points) on 16 vCPUs (AMD EPYC).", "Our DFT code, r²SCAN+U+rVV10 finite-difference Γ-point phonons with their ground state (28 atoms, 54 k-points, spin-polarised): 36 min on 16 vCPUs (AMD EPYC).", "Our DFT code, r²SCAN+U+rVV10 single point with Berry-phase polarisation, 14 runs (28 atoms, 175 k-points, spin-polarised): 2.8 to 20 min each on 16 vCPUs, summing to 2.6 h.", "Our DFT code, HSE06 single point (28 atoms, 24 k-points, spin-polarised): 9.5 min on 16 vCPUs (AMD EPYC).", "Our DFT code, HSE06 DFPT permittivity and Born charges with their ground state (28 atoms, 24 k-points, spin-polarised): 55 min on 32 vCPUs (AMD EPYC).", "Our DFT code, PBEsol+U single point, 3 runs (28 atoms, spin-polarised): from 20 s (24 k-points) to 49 s (90 k-points) on 4 vCPUs (AMD EPYC), summing to 90 s.", "Our DFT code, PBEsol+U search for the lowest filling of the orbitals (28 atoms, 8 k-points, spin-polarised, light settings): 45 s on 4 vCPUs (AMD EPYC).", "Our DFT code, PBEsol+U relaxation (28 atoms, 24 k-points, spin-polarised, 6 steps): 34 s on 16 vCPUs (AMD EPYC).", "Our DFT code, PBEsol+U single point with band energies, 2 runs (28 atoms, 90 k-points, spin-polarised): 17 s (bands at 5 k-points) and 35 s (bands at 58 k-points) on 16 vCPUs (AMD EPYC).", "Our DFT code, PBEsol+U DFPT Γ-point phonons, permittivity and Born charges with their ground state (28 atoms, 54 k-points, 96-point k-mesh for the field's response in a reduced basis, spin-polarised): 79 min on 16 vCPUs (Intel Xeon).", "Together these used 105 vCPU-hours."]}}